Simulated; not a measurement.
{"formula": "FeBe5", "space_group": "F-43m", "property": "optical response and colour of a metal", "method": {"name": "r²SCAN", "program": "dft", "known_error": "In our tests on 21 metals, its reflectance near 633 nm missed the measured one by 4 percentage points in the median, but by 19 to 28 in copper, TiN and AuAl₂, and in an earlier test by 38 in VN."}, "notes": ["The spectrum is that of independent particles, without local fields or spin–orbit coupling. The free electrons' damping isn't calculated, but taken as 0.1 eV. The transitions between bands are smeared by 0.1 eV, and their lifetimes, which would smooth peaks and dips, are left out.", "A reflectance is a flat surface's at normal incidence, and the colour is that of its mirror reflection in daylight. They and ε are means over polarisations. The film is free-standing and has that mean ε, and the sunlight is AM1.5G. The sphere is far smaller than the wavelength, and a value for a range is a mean over photon energy.", "These are the figures of the magnetic order that is given, and can change much with that order. The plasma energy and colour can be far off if the moments are false. Its magnetic order, with its orbitals, has less symmetry than the structure, and so adds to any difference between polarisations. Domains, or warmth, would average that part out.", "The lowest plasmon is taken as the first energy at which ε₁ rises through zero with an ε₂ under 2, or under 5 if that zero is sharp. The strongest peak of energy loss can lie far higher. Over 8 eV ε₁ often grazes zero, so the plasmon can be many eV wide, and another zero could have counted. Its energy hasn't been tested against measurement.", "The remaining notes are on the crystal's structure and ground state.", "A real form can lie above another if it is made at high pressure or temperature. DFT can also misrank two forms, as r²SCAN puts rutile above anatase, and hcp Co above bcc.", "r²SCAN puts the magnetic metals Cr, Fe and Co too low in energy beside many of their compounds, so one that has been made can seem unstable, most of all where that element is among its competing phases.", "r²SCAN can give a metal moments that are too large, or that the real one lacks, and can choose the wrong order."], "caution": "The crystal's structure or ground state is in some doubt; see the notes after the results.", "structure": {"cell": {"a": 5.871}, "sites": [["Fe", "4a", 0, 0, 0], ["Be", "4c", 0.25, 0.25, 0.25], ["Be", "16e", 0.6256, 0.6256, 0.6256]], "relaxed_in": "r²SCAN", "starting_structure": "a calculated one from the Materials Project"}, "values": {"unscreened_plasma_energy_of_free_electrons_eV": 2.36, "polarisation_of_plasmon_and_onset": "in the direction in which the crystal conducts best", "lowest_plasmon_eV": 20.21, "interband_onset_eV": null, "reflectance_percent": {"450 nm": 50, "550 nm": 47, "633 nm": 49, "650 nm": 50}, "permittivity_at_633_nm": {"ε1": 2.1, "ε2": 17}, "interband_ε2": {"0.5 eV": 67, "0.75 eV": 54, "1 eV": 41, "1.25 eV": 28, "1.5 eV": 23, "2 eV": 16, "3 eV": 14, "5 eV": 9.9}, "colour_CIELAB": {"L*": 75, "a*": 1, "b*": -2, "C*": 2}, "sunlight_absorbed_by_an_opaque_piece_percent": 45, "daylight_through_a_10_nm_film_percent": 26, "width_of_hyperbolic_range_eV": null, "absorption_of_a_small_sphere_in_water_um2_per_um3": {"400 to 700 nm": 14, "700 to 1350 nm": 5.5}, "mean_interband_ε2_from_800_to_2500_nm": 41}, "ground_state": {"method": "r²SCAN", "program": "dft", "energy_above_hull_meV_per_atom": 77, "magnetic_order": "antiferromagnetic"}, "notes_on_the_results": {"notes": ["The free electrons' plasma energy is 2.36 eV (2.5 along a, 2.5 along b and 2.2 along c). The plasmon is given for light polarised in the direction in which the crystal conducts best. That polarisation's ε₁ first rises through zero at 0.39 eV, but with an ε₂ of 79 that is too damped to count as a plasmon. The lowest zero that is sharp, or has little loss, is the plasmon at 20.21 eV.", "For light polarised in the direction in which the crystal conducts best, the ε₂ of the transitions between bands is already over 1 at 0.3 eV, the lowest energy that is looked at, so no onset is given. A clear window, in which it stays under 1 just above the plasmon, is looked for only where the plasmon lies under 5 eV.", "At 633 nm, by axis, ε is −2.0 + 18i along c, 4.1 + 16i at 21° from b and 4.1 + 16i at 21° from a. Depending on the polarisation, the reflectance runs from 47 to 54%, a contrast of 7 points.", "The absorption of a small sphere of it in water has no strong, clear peak between 0.5 and 5 eV, but rises to 48 μm² per μm³ by 5 eV. The sphere's plasmon needs ε₁ near −3.5 and a small ε₂.", "From 2.72 eV to 3.44 eV, ε₁ is negative for one polarisation and positive for another, and that is the widest of several such stretches. But to count as hyperbolic it has to be larger in size than ε₂ in both, and no such range is 0.05 eV wide. Within that stretch it comes nearest at 2.91 eV, where ε is −0.84 + 15i along a and 0.81 + 15i along c.", "The order of its spins splits polarisations that the structure makes alike, so its contrast between polarisations and any hyperbolic range may owe something to that order, and aren't given as values.", "The remaining notes are on the crystal's structure and ground state.", "Another structure of this formula, one from Alexandria in space group Cmmm, lies 29 meV per atom below the crystal.", "In its magnetic order, a distortion strains the crystal by up to 0.3% and shifts atoms by up to 0.02 Å, which is averaged out in the structure that is given."]}, "run_times": {"this_property": ["r²SCAN single point with independent-particle optics (24 atoms, 432 k-points, 93 empty bands, spin-polarised): 7.9 min on 16 vCPUs (AMD EPYC)."]}}